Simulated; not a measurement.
{"formula": "Hf2Ru5AlB2", "space_group": "P4/mbm", "property": "plasma frequency and Fermi velocity", "method": {"name": "r²SCAN", "program": "The DFT code and BoltzTraP2 26.3.1", "known_error": "In our tests on 28 metals, its plasma frequencies missed the measured ones by 13% in the median and were mostly too high, most of all in the magnets Fe and FeSn, at 1.7 and 2.6 times the measured."}, "notes": ["BoltzTraP2 interpolated the bands from 220 irreducible k-points. The sums over the Fermi surface are at 300 K, without spin–orbit coupling. The plasma frequency is Drude's, unscreened. All electrons are taken to have one mean free path λ, which isn't calculated. Correlations that make electrons heavier are left out."], "values": {"plasma_frequency_eV": 3.61, "rms_fermi_velocity_1e5_m_per_s": 3.46, "resistivity_times_mean_free_path_1e-16_ohm_m2": 15.2, "lowest_plasma_frequency_eV": 2.66, "highest_plasma_frequency_eV": 4.99, "resistivity_times_mean_free_path_along_best_axis_1e-16_ohm_m2": 9.1, "resistivity_times_mean_free_path_along_worst_axis_1e-16_ohm_m2": 23.0}, "structure": {"cell": {"a": 9.288, "c": 3.053}, "sites": [["Hf", "4g", 0.1756, 0.6756, 0], ["Ru", "2c", 0, 0.5, 0.5], ["Ru", "8j", 0.0704, 0.2151, 0.5], ["Al", "2a", 0, 0, 0], ["B", "4g", 0.3754, 0.8754, 0]], "relaxed_in": "r²SCAN", "starting_structure": "a calculated one from the Alexandria database"}, "ground_state": {"method": "r²SCAN", "program": "dft", "energy_above_hull_meV_per_atom": 0, "magnetic_order": "none"}, "notes_on_the_results": {"notes": ["The plasma frequency is 2.66 eV in the ab plane and 4.99 along c, with a root mean square of 3.61. On their own k-mesh, these sums have 0.55 states per eV and atom at the Fermi level.", "The resistivity times λ is 23.0 × 10⁻¹⁶ Ω m² in the ab plane and 9.10 along c, with a harmonic mean of 15.2."]}, "run_times": {"this_property": ["r²SCAN single point with band energies, 5 runs (20 atoms, 162 k-points): from 14 s (bands at 45 k-points) to 48 s (bands at 320 k-points) on 16 vCPUs (Intel Xeon), summing to 2.7 min.", "BoltzTraP2, band interpolation and Boltzmann transport, 3 runs (20 atoms, 13 bands): from 4 s (45 irreducible k-points) to 4 s (220 irreducible k-points) on 4 vCPUs (Intel Xeon), summing to 12 s.", "Together these used 44 vCPU-minutes."]}}